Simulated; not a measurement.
{"formula": "CaMgSnO4", "space_group": "Imma", "property": "surface energy and band edges", "of": {"face": "(1 0 1)", "termination": "half a plane of Mg, with Ca at 0.70 Å beneath it as cut"}, "method": {"name": "r²SCAN on a slab", "program": "dft"}, "notes": ["The cut leaves half of one plane on each side, and a face that ends in a whole plane can have very different values.", "The cut breaks 8.5 Mg–O (2.13 to 2.18 Å) and 5.7 Ca–O (2.22 Å) bonds per nm², for the two new faces together.", "The slab is bare and stoichiometric. A learned potential (PET-OMat) chose its cut and starting positions, from which r²SCAN relaxed it.", "The values leave out spin–orbit coupling.", "The remaining notes are on the crystal's structure and ground state.", "The gap in r²SCAN is typically 20 to 30% too narrow, by our tests."], "caution": "Some of these results are doubtful; see the notes after them.", "structure": {"cell": {"a": 6.365, "b": 6.393, "c": 9.001}, "sites": [["Ca", "4e", 0, 0.25, 0.6356], ["Mg", "4c", 0.25, 0.25, 0.25], ["Sn", "4a", 0, 0, 0], ["O", "8h", 0, 0.0309, 0.2253], ["O", "8i", 0.2171, 0.25, 0.0088]], "relaxed_in": "r²SCAN", "starting_structure": "a calculated one from the Alexandria database", "slab": {"atoms": 56, "thickness_A": 10.4, "surface_cell": {"a": 6.37, "b": 11.06, "gamma": 90.2}}}, "values": {"surface_energy_J_per_m2": null, "ionisation_energy_eV": null, "electron_affinity_eV": null}, "ground_state": {"method": "r²SCAN", "program": "dft", "energy_above_hull_meV_per_atom": 68, "magnetic_order": "none"}, "notes_on_the_results": {"notes": ["More than 3.5 Å below the face, neighbouring atoms move 0.8 Å against each other as the slab relaxes, so it may no longer be a piece of this crystal. So its figures are unreliable, and none is given as a value."], "on_the_method": {"known_error": "None applies, since it gives no value."}}, "run_times": {"this_property": ["The learned potential PET-OMat, first guess at the structure, which DFT may not use (14 atoms): 14 s on 4 vCPUs (AMD EPYC).", "The learned potential PET-OMat, screening and relaxations of candidate slabs, 3 runs (at most 128 atoms): from 2.8 min (1 face) to 12 min (12 faces) on 16 vCPUs, summing to 18 min.", "r²SCAN single point, 12 runs: from 21 s (56 atoms, 8 k-points, cell with vacuum) to 11 min (140 atoms, 45 k-points, cell with vacuum) on 16 vCPUs, summing to 23 min.", "r²SCAN single point, 5 runs: from 17 s (14 atoms, 96 k-points) to 28 s (28 atoms, 48 k-points) on 4 vCPUs (AMD EPYC), summing to 1.9 min.", "r²SCAN relaxation in a fixed cell, 7 runs (cell with vacuum): from 12 s (42 atoms, 9 k-points, 4 steps) to 3.5 min (140 atoms, 4 k-points, 7 steps) on 16 vCPUs, summing to 9.7 min.", "r²SCAN single point with band energies, 3 runs (cell with vacuum): from 2.1 min (70 atoms, 16 k-points, bands at 16 k-points) to 7.0 min (140 atoms, 8 k-points, bands at 17 k-points) on 16 vCPUs, summing to 12 min.", "r²SCAN single point with band energies, 2 runs (14 atoms, bands at 1 k-point): 7 s (3×3×3 k-mesh) and 8 s (48 k-points) on 4 vCPUs (AMD EPYC).", "HSE06 single point with band energies (14 atoms, 3×3×3 k-mesh, bands at 2 k-points): 11 s on 16 vCPUs (AMD EPYC).", "HSE06 single point, 2 runs (4 k-points, cell with vacuum): 51 s (42 atoms) and 2.3 min (84 atoms) on 16 vCPUs.", "Together these used 18 vCPU-hours.", "These runs were for 4 cuts of its faces together."]}}